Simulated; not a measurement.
{"formula": "NaUI4", "space_group": "C2/m", "property": "electric field gradients and quadrupole couplings", "method": {"name": "r²SCAN+rVV10", "program": "dft", "known_error": "In our tests on 74 crystals, none a known magnet or with a U, 83 quadrupole couplings lay typically 10% from the measured ones, but small ones can be far off, and in four salts with nearly degenerate d orbitals Fe's Mössbauer splittings were mostly 1.6 to 3 times too large."}, "notes": ["The gradients are for atoms at rest. Vzz is the tensor's principal value of largest size. A coupling is the size of eQVzz/h, for the isotope's tabulated quadrupole moment Q (Stone, IAEA, INDC(NDS)-0833, 2021). A site's number counts its element's sites in the structure's order.", "Spin–orbit coupling is left out, which can move the gradients at and beside U and I. In our tests it moved some heavy elements' by next to nothing, and Bi's in Bi₂Se₃ by over half.", "The gradients are those of the magnetic state, whose order, uneven filling of the orbitals or slight distortion can give a site a gradient or an asymmetry that the structure's symmetry forbids. Where it makes a site's atoms differ, the largest is given. An NQR line leaves out the hyperfine field of that order, which would split it.", "The remaining notes are on the crystal's structure and ground state.", "A partly filled 5f shell has several states in r²SCAN, and a calculation can end in one that is up to 0.1 eV per atom above the lowest, with another gap and another ranking of the magnetic orders.", "The ground state's moments on uranium are the spins alone, without the orbital moments that spin–orbit coupling brings. The real moments on uranium, and their order, may be quite different, or they may vanish.", "r²SCAN puts the filled 5f levels of uranium too high and the empty ones too low, so the real gap may be much wider than r²SCAN's, as it was by 1.5 to 2 eV in our tests of three dioxides.", "With spin–orbit coupling a gap in r²SCAN+rVV10 is usually too narrow, so it needn't be nearer the real one than the gap without.", "r²SCAN+rVV10 can choose the wrong magnetic order, or give one to a crystal that really has none."], "caution": "The crystal's structure or ground state is in some doubt; see the notes after the results.", "structure": {"cell": {"a": 14.259, "b": 4.539, "c": 7.797, "beta": 100.22}, "sites": [["Na", "2a", 0, 0, 0], ["U", "2d", 0, 0.5, 0.5], ["I", "4i", 0.1302, 0, 0.3815], ["I", "4i", 0.3749, 0, 0.1331]], "relaxed_in": "r²SCAN+rVV10", "starting_structure": "a calculated one from the Alexandria database"}, "values": {"sites": {"Na": {"Vzz_1e21_V_per_m2": 0.34, "asymmetry": 0.08, "isotope": "23Na", "quadrupole_coupling_size_MHz": 0.849, "highest_NQR_line_MHz": 0.425}, "U": {"Vzz_1e21_V_per_m2": null}, "I1": {"Vzz_1e21_V_per_m2": -10.6, "asymmetry": 0.27, "Vzz_axis": "towards a neighbouring Na", "isotope": "127I", "quadrupole_coupling_size_MHz": 176, "highest_NQR_line_MHz": 52.2}, "I2": {"Vzz_1e21_V_per_m2": 6.73, "asymmetry": 0.12, "Vzz_axis": "towards a neighbouring U", "isotope": "127I", "quadrupole_coupling_size_MHz": 112, "highest_NQR_line_MHz": 33.5}}}, "ground_state": {"method": "r²SCAN+rVV10", "program": "dft", "energy_above_hull_meV_per_atom": 49, "magnetic_order": "ferromagnetic", "kind_of_order_is_decided_in_this_method": false}, "notes_on_the_results": {"notes": ["In 10²¹ V/m², Vzz comes out as −12.8 (asymmetry 0.02) at U. That isn't given as a value, since the f shell may be partly filled, and this calculation can't be relied on for which of its orbitals are filled.", "By Löwdin's projections, I1's p orbital along the axis of Vzz holds 1.83 electrons, and the two across it 1.72 each on average; I2's p orbital along the axis of Vzz holds 1.74 electrons, and the two across it 1.85 each on average. These counts move charge from anions to cations, so they compare only between sites with like neighbours, and to about 0.03 electron. In our tests an imbalance of under 0.2 electron followed the gradient poorly.", "The remaining notes are on the crystal's structure and ground state.", "The magnetic order is undecided, since the states that were compared may fill their orbitals differently.", "The gap depends on the magnetic order: on the k-points of the final runs in r²SCAN+rVV10, an order with opposed spins at +5.6 meV per U has a gap about 0.4 eV wider than the given order's."]}, "run_times": {"this_property": ["r²SCAN+rVV10 single point with electric field gradients (6 atoms, 160 k-points, spin-polarised): 3.2 min on 16 vCPUs (Intel Xeon).", "r²SCAN+rVV10 single point (6 atoms, 160 k-points, spin-polarised): 3.5 min on 16 vCPUs (Intel Xeon).", "Together these used 1.8 vCPU-hours."]}}